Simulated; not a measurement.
{"formula": "Mg3PdAl3Sn2", "space_group": "P-62m", "property": "relaxed structure and formation energy", "method": {"name": "r²SCAN", "program": "dft", "known_error": "On alloys and other crystals with few anions or none in our tests, it missed measured formation enthalpies by 0.05 eV per atom and volumes by 1.5% on average. Its competing phases and elements may have used any of our builds. Put on one zero, their energies agreed within 0.13 meV per atom in nine of ten, but about one magnetic run in fifty ended in another state."}, "notes": ["The values with spin–orbit coupling rest on a further run, with no atom moved. All the others leave it out.", "The hull is built from a list of measured and predicted phases of these elements, in the same method. Most of those were relaxed by a learned potential and then loosely by DFT, which in a few left the potential's cell as it was.", "In our tests the cohesive energies of 22 transition metals missed by 0.4 eV per atom on average, and a compound carries its elements' errors in proportion.", "The states at the Fermi level are averaged over about 0.1 eV.", "Our list of phases has no other structure of this formula, so none was compared.", "r²SCAN puts grey tin, the reference for Sn, about 0.1 eV per atom too far below white tin, the metal (against the real difference in Mehl et al., arXiv:2010.07168). So a metal's formation energy can be about 0.1 eV too high for each Sn atom, as our fit to measured intermetallics also finds, with a wide scatter. That changes its energy above the hull only where elemental Sn is a competing phase."], "structure": {"cell": {"a": 7.115, "c": 4.096}, "sites": [["Mg", "3f", 0.376, 0, 0], ["Pd", "1a", 0, 0, 0], ["Al", "3g", 0.772, 0, 0.5], ["Sn", "2d", "1/3", "2/3", 0.5]], "relaxed_in": "r²SCAN", "before_relaxation": {"source": "a guess, made by putting other elements into a known structure and scaling its cell", "space_group": "P-62m", "cell": {"a": 7.058, "c": 4.147}, "sites": [["Mg", "3f", 0.4052, 0, 0], ["Pd", "1a", 0, 0, 0], ["Al", "3g", 0.7489, 0, 0.5], ["Sn", "2d", "1/3", "2/3", 0.5]]}}, "values": {"formation_energy_eV_per_atom": -0.289, "energy_above_hull_meV_per_atom": 65, "cohesive_energy_eV_per_atom": 3.24, "band_gap_eV": 0.0, "states_at_fermi_level_per_eV_per_atom": 0.18, "unenhanced_sommerfeld_coefficient_mJ_per_K2_per_mol_of_atoms": 0.41, "density_g_per_cm3": 4.6, "volume_Å3_per_atom": 19.96, "magnetic_order": "none", "formation_energy_with_spin_orbit_eV_per_atom": -0.29, "band_gap_with_spin_orbit_eV": 0.0, "states_at_fermi_level_with_spin_orbit_per_eV_per_atom": 0.18, "dimensions_of_bonding": 3, "is_polar": false, "nearest_neighbours_Å": {"Pd–Al": 2.61, "Mg–Pd": 2.68, "Al–Sn": 2.82}, "neighbours": {"Mg": "1 Pd at 2.68 Å, 4 Sn at 3.03 Å and 4 Al at 3.11 Å", "Pd": "6 Al at 2.61 Å and 3 Mg at 2.68 Å", "Al": "2 Pd at 2.61 Å, 2 Al at 2.81 Å, 2 Sn at 2.82 Å and 4 Mg at 3.11 Å", "Sn": "3 Al at 2.82 Å and 6 Mg at 3.03 Å"}, "shortest_distances_of_other_pairs_Å": {"Mg–Mg": 3.87}, "lowest_mixture_of_other_formulas": [{"formula": "Mg2Sn", "space_group": "Fm-3m", "share_of_atoms": 0.5, "formation_energy_eV_per_atom": -0.26, "structure_is_from": "the Materials Project"}, {"formula": "Pd8Al21", "space_group": "I4_1/a", "share_of_atoms": 0.403, "formation_energy_eV_per_atom": -0.556, "structure_is_from": "the Materials Project"}, {"formula": "Sn", "share_of_atoms": 0.056}, {"formula": "Al", "share_of_atoms": 0.042}], "energy_above_that_mixture_meV_per_atom": 65}, "notes_on_the_results": {"notes": ["DFT reaches this structure both by itself and after a learned potential has taken the relaxation's first steps. No distortion of lower symmetry was looked for, except any that an order of spins or orbitals brings, so the crystal may be unstable against one.", "The formation energy is relative to hcp Mg, fcc Pd (ferromagnetic in r²SCAN, unlike the real metal; the moments lower that metal by about 10 meV per Pd atom), fcc Al and grey Sn.", "No moments survive from a start with parallel spins."]}, "run_times": {"relaxation_and_ground_state": ["The learned potential PET-MAD, first guess at the structure, which DFT may not use (9 atoms): 12 s on 4 vCPUs (AMD EPYC).", "r²SCAN single point, 5 runs (9 atoms): from 6 s (225 k-points, light settings) to 15 s (588 k-points) on 4 vCPUs (AMD EPYC), summing to 60 s.", "r²SCAN relaxation, 2 runs (9 atoms): 14 s (243 k-points, 4 steps) and 15 s (112 k-points, 5 steps) on 4 vCPUs (AMD EPYC).", "r²SCAN single point with band energies (9 atoms, 360 k-points, bands at 120 k-points): 11 s on 16 vCPUs (AMD EPYC).", "r²SCAN single point with density of states (9 atoms, 112 k-points, 896-point k-mesh for the density of states): 18 s on 4 vCPUs (AMD EPYC).", "r²SCAN+SOC single point with density of states (9 atoms, 112 k-points, 896-point k-mesh for the density of states): 18 s on 16 vCPUs (AMD EPYC).", "Together these used 16 vCPU-minutes."]}}